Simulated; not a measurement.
{"step": "Al(N(CH3)2)F2* → AlF2* + N(CH3)2*", "face": "Al₃Ta(110)", "about": "Part of a network of reactions for the thermal atomic layer deposition of Al3Ta on itself. The slab was cut from the crystal at rev-vdW-DF2's lattice (a = 3.846, c = 8.550 Å), and is 8.1 Å thick, with its lowest 57% of atoms held and Al outermost. In rev-vdW-DF2 it had the lowest surface energy of 23 endings of 9 low-index faces that aren't polar, each in its smallest cell, at chemical potentials midway between those of the film's equilibria with its two neighbouring solids. In rev-vdW-DF2's tests of this slab with Cl, CO and an adatom, a finer k-mesh than the energies' moved an energy of adsorption by up to 0.01 eV (0.7%), a wider cell (where the site was the same) by 0.01 eV (0.6%), and more held layers by 0.04 eV (2.3%), where the percentages are of those energies' mean size.", "method": "Plane-wave PAW DFT in our DFT code. rev-vdW-DF2 made the structures and vibrations, from starts that learned potentials proposed, and r²SCAN+rVV10, optB88-vdW and RPBE are single points on those structures. optB88-vdW is close kin to rev-vdW-DF2, so their agreement shows little, and RPBE has no dispersion, so it binds large fragments too weakly. A star marks what is adsorbed. Each fragment is alone in its cell on a clean face, where a film that grows is crowded and rough. Energies are electronic, with no zero-point energy unless they say so. The slab is Al66Ta18, with its lowest 48 atoms held, in a cell of 1.40 nm² by 25 Å, with a dipole correction. Its k-mesh is 2×2 shifted for structures and 3×3 for energies, which are extrapolated from a Gaussian smearing of 0.2 eV. Each energy had a search for lower electronic states. rev-vdW-DF2's also tested for a magnet, and the other methods have spin only where it found one. Wavenumbers are with the slab held still, so by the reduced mass the stretch of a bond to one of its atoms is too low, by up to about half where that atom is much the lighter. Reactants and products are each at their lowest found, and apart, from runs that aren't among those timed here. Free molecules and solids were relaxed in rev-vdW-DF2 too, in cells and meshes of their own, and each method has one cutoff for them and the slab. Atoms count as bonded within 1.22 times the sum of their covalent radii plus 0.1 Å, and hollows of different stacking aren't told apart.", "search": "The learned potential PET-MAD began 18 scans and 40 guesses with the bonds half made, and refined the lowest, which it also tried at 24 other places. Another learned potential climbed from 32 copies of the lowest tops. DFT tried 2 of the lowest paths, and a lower one may exist. Moves between sites and conformers are taken to be faster than the step. One calculator jumped between all these structures, which is the likely cause of any warning on its trajectory's energy.", "known_errors": ["Against 15 barriers of small molecules on Ru, Rh, Ir and NiAl, derived from measurements (three are those of functionals that match molecular beams, one of them RPBE), the mean absolute error was 0.41 eV (46% of the mean size) in rev-vdW-DF2, 0.50 (55%) in r²SCAN+rVV10, 0.35 (39%) in optB88-vdW and 0.16 (18%) in RPBE. On average rev-vdW-DF2 put the 7 from the gas 0.56 eV (77%) too low, the 5 splittings on the surface 0.29 eV (31%) too low and the 3 recombinations 0.28 eV (22%) too high. In rev-vdW-DF2, 29 differences between them of over 0.2 eV (0.87 on average) were 58% off, and 86% had the right sign. So rev-vdW-DF2 missed our pass mark (0.2 eV and 25%, with differences under 50% off and 85% right in sign). RPBE met it. Trends between faces are barely tested. No measured case had a halogen, a precursor or a large ligand, or was on Mo or a silicide.", "In all 26 whole reactions that were checked against tabulated enthalpies (of metal halides, carbonyls and RuO₄), all four methods put the way from the gaseous precursor to the film too far uphill, by a mean 1.6 to 1.9 eV a molecule (47% to 57% of the mean size). Their spread doesn't show this error, and how it's shared among the steps is unknown.", "A random 162 steps were searched again on PET-MAD alone, about three times as hard and from another seed. In rev-vdW-DF2 its top was over 0.1 eV lower (about 14% of a typical barrier) in 24, and that much higher in 11. Only 10 of the lower ones were converged saddles that lead to the products, and those were at most 0.5 eV lower.", "As a test of the program alone, VASP made r²SCAN+rVV10 single points on the same structures for 1099 steps of smaller fragments without spin. Its barriers differed from our DFT code's by a mean 0.004 eV (0.6% of their mean size), and by at most 0.03."], "outcome": "The top is a saddle that was converged on DFT's forces, with a negative curvature along its mode. DFT relaxations from its two sides gave the structures before and after it. Those could stop at 0.05 eV/Å, so either may be a shelf and no true minimum.", "top_above_the_reactants_eV": {"rev-vdW-DF2": 1.09, "r²SCAN+rVV10": 1.18, "optB88-vdW": 1.12, "RPBE": 1.06, "range": "0.12 eV, 11% of their mean size (0.09 eV without RPBE)"}, "top_above_the_free_molecule_eV": {"rev-vdW-DF2": -1.65, "r²SCAN+rVV10": -1.85, "optB88-vdW": -1.65, "RPBE": -0.69, "range": "1.16 eV, 79% of their mean size (0.20 eV without RPBE)", "signs": "agree"}, "reaction_energy_eV": {"rev-vdW-DF2": 0.73, "r²SCAN+rVV10": 0.83, "optB88-vdW": 0.77, "RPBE": 0.65, "range": "0.18 eV, 24% of their mean size (0.10 eV without RPBE)", "signs": "agree"}, "rates": {"about": "By transition-state theory, at kT/h over the highest in free energy of the top and the two sides, with no tunnelling, diffusion or count of equivalent paths. Where two fragments meet, a constant is per site, and is to be multiplied by both coverages. The adsorbate's atoms vibrate harmonically on a rigid slab, with imaginary modes and those under 50 cm⁻¹ raised to that, which understates the entropy of what is loosely bound.", "°C": [200, 300, 400], "forward": {"rev-vdW-DF2_zero_point_change_to_the_top_eV": -0.04, "rev-vdW-DF2_prefactor_over_the_top_at_300_°C_per_s": "1.3e+13", "log10_rate_constant_per_s": {"rev-vdW-DF2": [1.8, 3.8, 5.2], "r²SCAN+rVV10": [0.9, 3.1, 4.6], "optB88-vdW": [1.5, 3.6, 5.0], "RPBE": [2.2, 4.1, 5.5], "range": [1.3, 1.0, 0.9], "range_without_RPBE": [0.9, 0.7, 0.6]}}, "backward": {"rev-vdW-DF2_zero_point_change_to_the_top_eV": -0.02, "rev-vdW-DF2_prefactor_over_the_top_at_300_°C_per_s": "3.8e+12", "log10_rate_constant_per_s": {"rev-vdW-DF2": [8.9, 9.5, 10.0], "r²SCAN+rVV10": [9.0, 9.7, 10.1], "optB88-vdW": [9.0, 9.7, 10.1], "RPBE": [8.4, 9.2, 9.7], "range": [0.6, 0.5, 0.4], "range_without_RPBE": [0.1, 0.2, 0.1]}}, "from_the_gas": {"about": "Of an ideal gas that is trapped at every collision, and then either leaves or takes this step, on 15 sites a nm².", "collisions_per_site_and_s_at_10_Pa": [7700.0, 7000.0, 6500.0], "log10_chance_per_collision": {"rev-vdW-DF2": [0.0, 0.0, 0.0], "r²SCAN+rVV10": [0.0, 0.0, 0.0], "optB88-vdW": [0.0, 0.0, 0.0], "RPBE": [0.0, -0.1, -0.4], "range": [0.0, 0.1, 0.4], "range_without_RPBE": [0.0, 0.0, 0.0]}}}, "in_rev-vdW-DF2": {"apart": {"Al(N(CH3)2)F2*": "Al to 4 Al and 1 Ta; N to 1 Al; F to 1 Al", "AlF2*": "Al to 4 Al and 1 Ta; F to 1 Al", "N(CH3)2*": "N to 2 Al"}, "along_the_path": {"before": {"eV_against_the_top_on_the_structures_mesh": -1.0, "parting_Al1–N6_Å": 1.96, "bonded": "Al to 2 Al and 1 Ta; N to 1 Al; F to 1 Al"}, "top": {"eV_against_the_top_on_the_structures_mesh": 0.0, "parting_Al1–N6_Å": 2.85, "bonded": "Al to 3 Al and 1 Ta; N to 1 Al; F to 1 Al"}, "after": {"eV_against_the_top_on_the_structures_mesh": -0.4, "parting_Al1–N6_Å": 3.7, "bonded": "Al to 3 Al and 1 Ta; N to 2 Al; F to 1 Al"}}, "at_the_top": {"bonds_to_the_slab_Å": {"Al1–Ta(s)": [2.65], "Al1–Al(s)": [2.74, 2.81, 3.08], "N6–Al(s)": [1.92], "F12–Al(s)": [1.91]}, "own_bonds_Å": {"C2–N6": 1.47, "N6–C7": 1.47, "Al1–F11": 1.67, "Al1–F12": 1.83}, "bader_charge_e": -1.2, "bader_charges_e": {"Al1": 1.43, "C2": 0.31, "N6": -1.41, "C7": 0.31, "F11": -0.88, "F12": -0.96}, "work_function_eV": {"clean": 4.01, "with_it": 4.15}, "d_band_centre_of_the_bonded_atoms_when_clean_eV": 0.47, "largest_move_of_a_slab_atom_Å": 0.14, "wavenumbers_cm-1": "187i 69 80 98 119 138 172 187 199 223 228 237 267 280 339 471 489 783 904 1029 1072 1108 1123 1213 1387 1408 1414 1428 1439 1460 2878 2883 2927 2937 2974 2980", "structure_Å": "Al1 0.00 0.00 1.44; C2 -2.21 -2.80 2.76; H3 -1.92 -3.70 2.20; H4 -3.18 -3.00 3.25; H5 -1.46 -2.63 3.56; N6 -2.30 -1.64 1.86; C7 -2.86 -0.49 2.58; H8 -2.28 -0.24 3.48; H9 -3.90 -0.70 2.90; H10 -2.89 0.40 1.93; F11 -0.14 0.81 2.89; F12 1.03 -1.45 1.89; Ta(s) -0.13 0.22 -1.20; Al(s) 1.32 -1.98 0.08; Al(s) 1.26 2.40 -0.02; Al(s) -1.59 -1.90 0.10"}}, "notes": ["No barrier was sought between the gas and its adsorbed state."], "run_times": ["a search for a fragment's poses with the learned potential PET-MAD (96 atoms): 522 s on 16 vCPUs (AMD EPYC).", "a search for a step's saddles with the learned potential PET-MAD (96 atoms): 1,077 s on 16 vCPUs (AMD EPYC).", "rev-vdW-DF2 search for a saddle and its ends in our DFT code, with the learned potential PET-MAD choosing the steps (96 atoms): 741 s on 16 vCPUs (Intel Xeon).", "rev-vdW-DF2 relaxation of a slab in our DFT code (84 atoms): 35 s on 16 vCPUs (AMD EPYC).", "rev-vdW-DF2 single point on a slab in our DFT code, with a search for lower electronic states, 3 runs (84 to 96 atoms): 18 to 324 s each on 16 vCPUs (AMD EPYC, Intel Xeon).", "r²SCAN+rVV10 single point on a slab in our DFT code, with a search for lower electronic states, 2 runs (84 to 96 atoms): 126 to 146 s each on 16 vCPUs (AMD EPYC).", "optB88-vdW single point on a slab in our DFT code, with a search for lower electronic states, 2 runs (84 to 96 atoms): 29 to 69 s each on 16 vCPUs (AMD EPYC).", "RPBE single point on a slab in our DFT code, with a search for lower electronic states, 2 runs (84 to 96 atoms): 28 to 62 s each on 16 vCPUs (AMD EPYC, Intel Xeon).", "searches for saddles and their ends with a learned potential, and not DFT (96 atoms): 50 s on one shared H100.", "rev-vdW-DF2 force constants of an adsorbate by finite differences in our DFT code, 2 runs (96 atoms): 560 to 1,099 s each on 16 vCPUs (AMD EPYC, Intel Xeon)."]}